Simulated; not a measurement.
{"step": "AlH(CH3)2Cl* + NiCl* → Al(CH3)2Cl* + NiHCl*", "face": "NiAl(100)", "about": "Part of a network of reactions for the thermal atomic layer deposition of NiAl on itself. The slab was cut from the crystal at rev-vdW-DF2's lattice (a = 2.881 Å), and is 8.6 Å thick, with its lowest 57% of atoms held and Al outermost. In rev-vdW-DF2 its surface energy is 26% above that of the lowest face that was tried, (110), at chemical potentials midway between those of the film's equilibria with its two neighbouring solids. In rev-vdW-DF2's tests of this slab with Cl, CO and an adatom, a finer k-mesh than the energies' moved an energy of adsorption by up to 0.02 eV (1.4%), a wider cell (where the site was the same) by 0.007 eV (0.4%), and more held layers by 0.03 eV (1.9%), where the percentages are of those energies' mean size.", "method": "Plane-wave PAW DFT in our DFT code. rev-vdW-DF2 made the structures and vibrations, from starts that learned potentials proposed, and r²SCAN+rVV10, optB88-vdW and RPBE are single points on those structures. optB88-vdW is close kin to rev-vdW-DF2, so their agreement shows little, and RPBE has no dispersion, so it binds large fragments too weakly. A star marks what is adsorbed. Each fragment is alone in its cell on a clean face, where a film that grows is crowded and rough. Energies are electronic, with no zero-point energy unless they say so. The slab is Al48Ni36, with its lowest 48 atoms held, in a cell of 1.00 nm² by 27.5 Å, with a dipole correction. Its k-mesh is 2×2 shifted for structures and 3×3 shifted for energies, which are extrapolated from a Gaussian smearing of 0.2 eV. Each energy had a search for lower electronic states. rev-vdW-DF2's also tested for a magnet, and the other methods have spin only where it found one. Wavenumbers are with the slab held still, so by the reduced mass the stretch of a bond to one of its atoms is too low, by up to about half where that atom is much the lighter. Reactants and products are each at their lowest found, and apart, from runs that aren't among those timed here. For a metal complex that any cycle doses, a whole silane, H2, O2, O3 and N2O, that is only among the forms in which it lands from the gas. Atoms count as bonded within 1.22 times the sum of their covalent radii plus 0.1 Å, and hollows of different stacking aren't told apart.", "search": "The learned potential PET-MAD began 36 scans and 80 guesses with the bonds half made, and refined the lowest, which it also tried at 24 other places. Another learned potential climbed from 32 copies of the lowest tops. DFT tried 3 of the lowest paths, and a lower one may exist. Moves between sites and conformers are taken to be faster than the step. One calculator jumped between all these structures, which is the likely cause of any warning on its trajectory's energy.", "known_errors": ["Against 15 barriers of small molecules on Ru, Rh, Ir and NiAl, derived from measurements (three are those of functionals that match molecular beams, one of them RPBE), the mean absolute error was 0.41 eV (46% of the mean size) in rev-vdW-DF2, 0.50 (55%) in r²SCAN+rVV10, 0.35 (39%) in optB88-vdW and 0.16 (18%) in RPBE. On average rev-vdW-DF2 put the 7 from the gas 0.56 eV (77%) too low, the 5 splittings on the surface 0.29 eV (31%) too low and the 3 recombinations 0.28 eV (22%) too high. In rev-vdW-DF2, 29 differences between them of over 0.2 eV (0.87 on average) were 58% off, and 86% had the right sign. So rev-vdW-DF2 missed our pass mark (0.2 eV and 25%, with differences under 50% off and 85% right in sign). RPBE met it. Trends between faces are barely tested. No measured case had a halogen, a precursor or a large ligand, or was on Mo or a silicide.", "In all 26 whole reactions that were checked against tabulated enthalpies (of metal halides, carbonyls and RuO₄), all four methods put the way from the gaseous precursor to the film too far uphill, by a mean 1.6 to 1.9 eV a molecule (47% to 57% of the mean size). Their spread doesn't show this error, and how it's shared among the steps is unknown.", "A random 162 steps were searched again on PET-MAD alone, about three times as hard and from another seed. In rev-vdW-DF2 its top was over 0.1 eV lower (about 14% of a typical barrier) in 24, and that much higher in 11. Only 10 of the lower ones were converged saddles that lead to the products, and those were at most 0.5 eV lower.", "As a test of the program alone, VASP made r²SCAN+rVV10 single points on the same structures for 1099 steps of smaller fragments without spin. Its barriers differed from our DFT code's by a mean 0.004 eV (0.6% of their mean size), and by at most 0.03."], "outcome": "The top is a saddle that was converged on DFT's forces, with a negative curvature along its mode. DFT relaxations from its two sides gave the structures before and after it. Those could stop at 0.05 eV/Å, so either may be a shelf and no true minimum.", "top_above_the_reactants_eV": {"rev-vdW-DF2": 0.77, "r²SCAN+rVV10": 0.81, "optB88-vdW": 0.72, "RPBE": 0.68, "range": "0.13 eV, 17% of their mean size (0.09 eV without RPBE)"}, "reaction_energy_eV": {"rev-vdW-DF2": -0.27, "r²SCAN+rVV10": -0.4, "optB88-vdW": -0.25, "RPBE": -0.3, "range": "0.15 eV, 49% of their mean size (0.15 eV without RPBE)", "signs": "agree"}, "rates": {"about": "By transition-state theory, at kT/h over the highest in free energy of the top and the two sides, with no tunnelling, diffusion or count of equivalent paths. Where two fragments meet, a constant is per site, and is to be multiplied by both coverages. The adsorbate's atoms vibrate harmonically on a rigid slab, with imaginary modes and those under 50 cm⁻¹ raised to that, which understates the entropy of what is loosely bound.", "°C": [200, 300, 400], "forward": {"rev-vdW-DF2_zero_point_change_to_the_top_eV": -0.04, "rev-vdW-DF2_prefactor_over_the_top_at_300_°C_per_s": "4.7e+13", "log10_rate_constant_per_s": {"rev-vdW-DF2": [5.8, 7.3, 8.3], "r²SCAN+rVV10": [5.4, 6.9, 8.0], "optB88-vdW": [6.4, 7.8, 8.7], "RPBE": [6.8, 8.1, 8.9], "range": [1.4, 1.2, 0.9], "range_without_RPBE": [1.0, 0.9, 0.7]}}, "backward": {"rev-vdW-DF2_zero_point_change_to_the_top_eV": -0.03, "rev-vdW-DF2_prefactor_over_the_top_at_300_°C_per_s": "4.1e+13", "log10_rate_constant_per_s": {"rev-vdW-DF2": [2.8, 4.7, 6.1], "r²SCAN+rVV10": [1.0, 3.2, 4.8], "optB88-vdW": [3.6, 5.4, 6.7], "RPBE": [3.4, 5.3, 6.5], "range": [2.6, 2.2, 1.9], "range_without_RPBE": [2.6, 2.2, 1.9]}}}, "in_rev-vdW-DF2": {"apart": {"AlH(CH3)2Cl*": "Al to 3 Al; C to 1 Al; Cl to 1 Al; H to 1 Al", "NiCl*": "Ni to 4 Al and 1 Ni; Cl to 1 Al", "Al(CH3)2Cl*": "Al to 2 Al; C to 1 Al; Cl to 1 Al", "NiHCl*": "Ni to 4 Al and 1 Ni; Cl to 1 Al; H to 1 Al"}, "along_the_path": {"before": {"eV_against_the_top_on_the_structures_mesh": -0.54, "parting_Al1–H11_Å": 1.72, "forming_H11–Ni12_Å": 4.52, "bonded": "Cl to 1 Al (×2); H to 1 Al; Ni to 4 Al"}, "top": {"eV_against_the_top_on_the_structures_mesh": 0.0, "parting_Al1–H11_Å": 1.74, "forming_H11–Ni12_Å": 3.12, "bonded": "Cl to 1 Al (×2); H to 1 Al; Ni to 4 Al and 1 Ni"}, "after": {"eV_against_the_top_on_the_structures_mesh": -0.9, "parting_Al1–H11_Å": 2.28, "forming_H11–Ni12_Å": 1.71, "bonded": "Al to 2 Al; C to 1 Al; Cl to 1 Al (×2); H to 1 Al; Ni to 4 Al and 1 Ni"}}, "at_the_top": {"bonds_to_the_slab_Å": {"Cl10–Al(s)": [2.34], "H11–Al(s)": [1.86], "Ni12–Al(s)": [2.35, 2.38, 2.41, 2.42], "Ni12–Ni(s)": [2.75], "Cl13–Al(s)": [2.32]}, "own_bonds_Å": {"Al1–C2": 1.96, "Al1–C6": 1.96, "Al1–Cl10": 2.38, "Al1–H11": 1.74, "Ni12–Cl13": 2.26}, "bader_charge_e": -2.96, "bader_charges_e": {"Al1": 2.25, "C2": -0.72, "C6": -0.72, "Cl10": -0.89, "Ni12": -1.3, "Cl13": -0.73}, "work_function_eV": {"clean": 4.22, "with_it": 4.41}, "d_band_centre_of_the_bonded_atoms_when_clean_eV": -1.98, "largest_move_of_a_slab_atom_Å": 0.12, "wavenumbers_cm-1": "206i 27 52 55 75 95 106 120 122 135 138 152 160 178 180 222 238 260 289 554 560 603 645 683 698 706 1179 1184 1390 1391 1396 1398 1485 2922 2923 2996 2998 3000 3009", "structure_Å": "Al1 0.00 0.00 3.07; C2 1.49 0.89 3.97; H3 2.34 1.07 3.30; H4 1.85 0.26 4.80; H5 1.19 1.86 4.39; C6 -1.75 -0.45 3.82; H7 -2.30 -1.19 3.22; H8 -1.64 -0.87 4.84; H9 -2.39 0.45 3.90; Cl10 0.96 -2.05 2.35; H11 -0.30 0.68 1.49; Ni12 -0.15 3.79 1.30; Cl13 1.77 4.25 2.40; Al(s) 1.05 -2.17 0.02; Al(s) 0.22 1.73 0.06; Ni(s) -0.08 3.75 -1.45; Al(s) -2.12 3.37 0.08; Al(s) -0.56 5.73 0.00; Al(s) 1.89 4.16 0.08"}}, "notes": ["Past the top further bonds part, to give Al(CH3)Cl* + NiHCl* + CH3*, so the path doesn't end at the equation's products, and any backward rate follows only from detailed balance."], "run_times": ["a search for a fragment's poses with the learned potential PET-MAD (95 atoms): 903 s on 16 vCPUs (Intel Xeon).", "a search for a step's saddles with the learned potential PET-MAD (97 atoms): 4,318 s on 16 vCPUs (Intel Xeon).", "rev-vdW-DF2 search for a saddle and its ends in our DFT code, with the learned potential PET-MAD choosing the steps, 2 runs (97 atoms): 642 to 1,802 s each on 16 vCPUs (AMD EPYC).", "rev-vdW-DF2 relaxation of a slab in our DFT code (84 atoms): 53 s on 16 vCPUs (Intel Xeon).", "rev-vdW-DF2 single point on a slab in our DFT code, with a search for lower electronic states, 3 runs (84 to 97 atoms): 37 to 374 s each on 16 vCPUs (AMD EPYC, Intel Xeon).", "r²SCAN+rVV10 single point on a slab in our DFT code, with a search for lower electronic states, 2 runs (84 to 97 atoms): 130 to 139 s each on 16 vCPUs (AMD EPYC).", "optB88-vdW single point on a slab in our DFT code, with a search for lower electronic states, 2 runs (84 to 97 atoms): 73 to 101 s each on 16 vCPUs (Intel Xeon).", "RPBE single point on a slab in our DFT code, with a search for lower electronic states, 2 runs (84 to 97 atoms): 44 to 61 s each on 16 vCPUs (Intel Xeon).", "searches for saddles and their ends with a learned potential, and not DFT (97 atoms): 21 s on one shared H100.", "rev-vdW-DF2 force constants of an adsorbate by finite differences in our DFT code, 3 runs (97 atoms): 300 to 609 s each on 16 vCPUs (AMD EPYC, Intel Xeon)."]}